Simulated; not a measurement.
{"formula": "Zr3N4", "space_group": "I-43d", "property": "point defect", "of": {"defect": "interstitial H"}, "method": {"name": "r²SCAN supercell at one k-point, searched from several starting structures in PBEsol, corrected for its size, and set against HSE06's band edges", "program": "VASP 6.6.1, with our DFT code for the band edges and the permittivity, and pydefect 0.10.1 for the correction", "known_error": "Hydrogen's levels were 0.07 eV from measured ones on average in eight semiconductors; formation energies were 0.5 eV off for Schottky and Frenkel pairs, nearly all in halides, and a like calculation of neutral oxygen vacancies was 0.8 eV off."}, "notes": ["Charges from +1 to −1 were calculated, in a supercell of 56 atoms whose images lie 9.6 Å apart. There, at one mean-value k-point, away from Γ, VASP relaxed ten defect structures with PBEsol, and then, with r²SCAN, the best at each charge that the defect held. A relaxation stops, often at its first step in the second functional, once it is predicted to gain under 4 meV more in the first or 8 meV in the second, and that gain is counted. One that runs out of steps may have up to 50 meV left. The size correction (after Kumagai and Oba) uses a static permittivity of 44.", "H₂ is taken as no richer than at 1000 K and 1 bar, and all else is at 0 K.", "Only the nearest neighbours are listed, so longer bonds may be left out.", "The remaining notes are on the crystal's structure and ground state.", "The measured crystal that matches it was made under high pressure, and may be only metastable at normal pressure.", "A real form can lie above another if it is made at high pressure or temperature. DFT can also misrank two forms, as r²SCAN puts rutile above anatase, and hcp Co above bcc."], "caution": "Some of these results are doubtful; see the notes after them.", "values": {"host_band_gap_eV": 1.56, "stable_charges": [1, 0], "transition_levels": [{"charges": "+1/0", "above_valence_band_eV": 1.56, "below_conduction_band_eV": 0.0, "kind": "shallow donor"}], "formation_energy_with_fermi_level_at_valence_band_top_eV": {"+1": 0.68, "0": 2.24}, "formation_energy_with_fermi_level_in_mid_gap_eV": 1.47, "growth_for_these_energies": {"favours_the_defect": "most", "chemical_potentials_from_elements_at_0_K_eV": {"H": -0.71}, "in_equilibrium_with": ["H₂ gas at 1000 K and 1 bar"]}}, "structure": {"cell": {"a": 6.776}, "sites": [["Zr", "12a", 0.375, 0, 0.25], ["N", "16c", 0.0647, 0.0647, 0.0647]], "relaxed_in": "r²SCAN", "starting_structure": "a measured one from the Crystallography Open Database"}, "ground_state": {"method": "r²SCAN", "program": "our DFT code", "energy_above_hull_meV_per_atom": 61, "magnetic_order": "none"}, "notes_on_the_results": {"notes": ["Aligned by the mean electrostatic potential, HSE06's valence-band top lies 0.44 eV below r²SCAN's, and its conduction-band bottom 0.12 eV above r²SCAN's, whose gap is 1.01 eV with the supercell's settings. Unless it is said below, a deep level stays put while those edges move, so its depth changes by that edge's shift.", "The level (+1/0) is shallow: no deeper state of its electron was found by a search that began in PBEsol, and a hydrogen-like model with a calculated band mass of 0.43 free-electron masses binds it by under 0.01 eV.", "At a charge of +1, it has 1 N at 1.12 Å.", "With the Fermi level at the valence-band top, the formation energy is 4.95 eV at a charge of −1. By these runs that charge is never stable, and in a larger cell the defect may not keep it.", "The remaining notes are on the crystal's structure and ground state.", "The crystal lies 61 meV per atom above another structure of this formula, one from the Materials Project in space group Pnma.", "At its size, the gap in r²SCAN is typically 20 to 40% too narrow, by our tests, and can be under half the real one."]}, "run_times": {"this_property": ["Our DFT code, r²SCAN single point (14 atoms, 4×4×4 k-mesh): 8 s on 4 vCPUs (AMD EPYC).", "Our DFT code, HSE06 single point with band energies (14 atoms, 5×5×5 k-mesh, bands at 1 k-point): 42 s on 16 vCPUs (AMD EPYC).", "Our DFT code, r²SCAN single point with band energies (14 atoms, 5×5×5 k-mesh, bands at 4 k-points): 7 s on 4 vCPUs (AMD EPYC).", "Our DFT code, r²SCAN DFPT Γ-point phonons, permittivity and Born charges with their ground state (14 atoms, 6×6×6 k-mesh, further k-points of its own for the field's response): 42 s on 16 vCPUs (AMD EPYC).", "pydefect, finite-size charge corrections, 10 runs: 2 to 4 s each on 4 vCPUs, summing to 24 s.", "Its runs, timed or not, include those on the perfect crystal, and any on an element, but not those behind its hull of competing phases."]}}